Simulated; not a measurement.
{"formula": "LaSi3N5", "space_group": "P2_12_12_1", "property": "Seebeck coefficient against doping and temperature", "of": {"carriers": "electrons"}, "method": {"name": "Boltzmann equation at a constant relaxation time, on r²SCAN's bands with spin–orbit coupling", "program": "The DFT code and BoltzTraP2 26.3.1", "known_error": "In our only tests with gaps over 1 eV in r²SCAN, on three oxides and TiCoSb, whose gaps reach 2.2 eV, it fell short of all 14 measured coefficients, typically by a third. Our checks add no k-points between the lines that a note describes, so a value can occasionally be off by several times what they show, above all where many bands cross near an edge, as in a supercell."}, "notes": ["Each mass is that of one parabolic band with as many electrons and the same conductivity or Seebeck coefficient.", "The values without an axis are for grains of all orientations side by side.", "While one sign of carrier conducts, the coefficient depends on how the relaxation time changes with energy, and not on its length. The second set of values has scattering in proportion to the density of states, which in doped crystals missed measurements by more, nearly always falling short, and sometimes had the wrong sign.", "Doping only moves the Fermi level in the static crystal's bands, which is crude at 10²¹ per cm³. Phonon drag and polarons are left out, and whether the crystal can be so doped or so heated isn't calculated.", "The remaining notes are on the crystal's structure and ground state.", "The gap in r²SCAN is typically 20 to 30% too narrow, by our tests."], "caution": "Some of these results are doubtful; see the notes after them.", "structure": {"cell": {"a": 4.813, "b": 7.849, "c": 11.308}, "sites": [["La", "4a", 0.0033, 0.0592, 0.1686], ["Si", "4a", 0.0092, 0.1624, 0.8404], ["Si", "4a", 0.0194, 0.2935, 0.5834], ["Si", "4a", 0.0184, 0.4676, 0.0414], ["N", "4a", 0.0387, 0.3421, 0.9218], ["N", "4a", 0.158, 0.2071, 0.7068], ["N", "4a", 0.1673, 0.3896, 0.1667], ["N", "4a", 0.1793, 0.9826, 0.9081], ["N", "4a", 0.1963, 0.6517, 0.9924]], "relaxed_in": "r²SCAN", "starting_structure": "a calculated one from the Materials Project"}, "values": {"net_doping_per_cm3": [1e+18, 1e+19, 1e+20, 1e+21], "seebeck_coefficient_microvolt_per_K": {"300 K": [-672, -474, -280, -109], "600 K": [-762, -564, -366, -173], "900 K": [-808, -610, -411, -214]}, "seebeck_coefficient_with_scattering_by_density_of_states_microvolt_per_K": {"300 K": [-601, -403, -208, -39], "600 K": [-702, -503, -306, -113], "900 K": [-759, -561, -362, -165]}, "seebeck_coefficient_by_axis_microvolt_per_K": {"a": {"300 K": [-684, -486, -291, -114], "600 K": [-764, -566, -368, -172], "900 K": [-806, -607, -409, -211]}, "b": {"300 K": [-657, -459, -263, -77], "600 K": [-737, -538, -340, -145], "900 K": [-788, -590, -392, -195]}, "c": {"300 K": [-665, -468, -279, -163], "600 K": [-797, -599, -402, -214], "900 K": [-838, -640, -442, -245]}}, "conductivity_over_relaxation_time_1e18_per_ohm_m_s": {"300 K": [0.0069, 0.069, 0.66, 4.7], "600 K": [0.0032, 0.032, 0.32, 2.6], "900 K": [0.0018, 0.018, 0.18, 1.6]}, "conductivity_over_relaxation_time_by_axis_1e18_per_ohm_m_s": {"a": {"300 K": [0.011, 0.11, 1.0, 7.8], "600 K": [0.0052, 0.052, 0.51, 4.3], "900 K": [0.0029, 0.029, 0.28, 2.5]}, "b": {"300 K": [0.0071, 0.071, 0.67, 4.3], "600 K": [0.0028, 0.028, 0.27, 2.1], "900 K": [0.0014, 0.014, 0.14, 1.2]}, "c": {"300 K": [0.0031, 0.031, 0.29, 2.0], "600 K": [0.0017, 0.017, 0.17, 1.5], "900 K": [0.0011, 0.011, 0.11, 1.0]}}, "fermi_level_above_the_conduction_band_bottom_eV": {"300 K": [-0.14, -0.08, -0.02, 0.06], "600 K": [-0.36, -0.24, -0.12, 0.0], "900 K": [-0.61, -0.43, -0.25, -0.07]}, "conductivity_mass_in_electron_masses": {"300 K": [4.1, 4.1, 4.3, 6.0], "600 K": [8.7, 8.7, 8.9, 11], "900 K": [16, 16, 16, 18]}, "seebeck_mass_in_electron_masses": {"300 K": [4.0, 4.0, 4.0, 4.0], "600 K": [4.0, 4.0, 4.0, 3.8], "900 K": [3.8, 3.8, 3.8, 3.6]}, "highest_power_factor_over_relaxation_time_1e10_W_per_m_K2_s": {"300 K": 6.8, "600 K": 8.0, "900 K": 7.2}, "doping_at_that_power_factor_per_cm3": {"300 K": 4e+20, "600 K": 8e+20, "900 K": 1e+21}, "seebeck_coefficient_at_that_power_factor_microvolt_per_K": {"300 K": -172, "600 K": -192, "900 K": -214}, "gap_of_these_bands_eV": 3.7}, "ground_state": {"method": "r²SCAN", "program": "dft", "energy_above_hull_meV_per_atom": 0, "magnetic_order": "none"}, "notes_on_the_results": {"notes": ["The bands have a gap of 3.70 eV, against a gap of 3.70 eV without spin–orbit coupling. r²SCAN puts empty f bands too low and filled ones too high, so these results would be unreliable if the narrow f bands of La lay near a band edge, which this calculation doesn't tell.", "Within 0.3 eV of their bottom, the conduction bands have minima at the zone-boundary point k = (0, 0.5, 0) (one valley, shared by 2 bands), at the zone-boundary point k = (0.5, 0.5, 0) (one valley, 0.14 eV higher), at Γ (one valley, 0.15 eV higher), at Γ (one valley, 0.19 eV higher) and further off at other points. Here k is in the reciprocal axes of the conventional cell. Valleys with a barrier of under 15 meV between them count as one. Where two bands cross, the interpolation can make the crossing look like a valley.", "The sums count the calculated bands' states within 1.2 eV of the band edges, with BoltzTraP2's limit on the Fermi function's argument (fd._FD_XMAX) set to 60. For the second set, our script finds the mean squared velocity at each energy in bins of 0.005 meV, on up to eight randomly shifted k-meshes.", "BoltzTraP2 interpolated the bands from 189 k-points that symmetry leaves distinct, and misses further points near the edges by about 1 meV. The crystal's lattice planes lie up to 11.3 Å apart, so each k-point near a band edge was put on a line of 12 across the zone, at right angles to those planes. As a check, the sums were repeated with lines of half as many, and with a Fourier series that is smoother from one line to the next, each time with other random shifts. That changes the given tables of Seebeck coefficients and conductivities by 5% or less, with a coefficient's size taken as at least 86 μV/K and at most 500.", "The highest power factor is sought among the dopings of 10¹⁷ to 10²¹ per cm³ that give the coefficient the carriers' own sign, and leave the Fermi level within 0.5 eV of the gap. At 900 K it is still rising at one of those limits."]}, "run_times": {"this_property": ["r²SCAN+SOC single point with band energies, 2 runs (36 atoms, 24 k-points): 50 s (bands at 26 k-points) and 1.7 min (bands at 70 k-points) on 16 vCPUs (AMD EPYC).", "r²SCAN+SOC single point with band energies (36 atoms, 24 k-points, bands at 135 k-points): 2.8 min on 16 vCPUs (Intel Xeon).", "BoltzTraP2, band interpolation and Boltzmann transport, 3 runs (36 atoms, 88 bands): from 52 s (100 irreducible k-points) to 65 s (189 irreducible k-points) on 4 vCPUs (AMD EPYC), summing to 3.0 min.", "BoltzTraP2, band interpolation and search for valleys (36 atoms, 88 bands, 60 irreducible k-points): 3 s on 4 vCPUs (AMD EPYC).", "Together these used 97 vCPU-minutes."]}}